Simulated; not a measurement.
{"formula": "NiIr2", "space_group": "Immm", "property": "Raman spectrum", "method": {"name": "harmonic modes at Γ, from force constants by perturbation theory in r²SCAN", "program": "The DFT code, with our own scripts for the modes and their symmetries", "known_error": "In our tests on 8 metals, half of 23 measured Raman lines were met within 2.1%, but three were 13 to 15% off."}, "notes": ["The lines' areas aren't calculated.", "The k-points can move a metal's low modes far: in our tests a denser mesh raised one by half in one metal, and made a large imaginary one real in another.", "The values leave out spin–orbit coupling."], "caution": "Some of these results are doubtful; see the notes after them.", "structure": {"cell": {"a": 2.703, "b": 3.687, "c": 7.849}, "sites": [["Ni", "2a", 0, 0, 0], ["Ir", "4i", 0, 0, 0.3348]], "relaxed_in": "r²SCAN", "starting_structure": "a calculated one, made by putting other elements into a structure from the Materials Project or the Crystallography Open Database and relaxing it with the learned potential PET-OMat"}, "values": {"lines_allowed_by_symmetry": 3, "strongest_line_cm-1": null, "strongest_line_percent_of_area": null, "strongest_line_efficiency_1e-9_per_cm_per_sr": null, "total_efficiency_1e-9_per_cm_per_sr": null, "lines": [{"frequency_cm-1": 149, "symmetry": "B2g", "kinetic_energy_and_motion": "Ir 100%"}, {"frequency_cm-1": 166, "symmetry": "B3g", "kinetic_energy_and_motion": "Ir 100%"}, {"frequency_cm-1": 182, "symmetry": "Ag", "kinetic_energy_and_motion": "Ir 100%"}], "optical_modes_by_where_symmetry_allows_them": {"Raman": "Ag + B2g + B3g", "infrared": "B1u + B2u + B3u"}}, "ground_state": {"method": "r²SCAN", "program": "dft", "energy_above_hull_meV_per_atom": 7, "magnetic_order": "none"}, "notes_on_the_results": {"notes": ["In r²SCAN the crystal has no gap, so any laser would be in resonance.", "A separate calculation of its harmonic spectrum, by frozen waves, found no imaginary mode at its own wavevectors."]}, "run_times": {"this_property": ["r²SCAN DFPT Γ-point phonons with their ground state (3 atoms, 5,488 k-points): 6.4 min on 16 vCPUs (Intel Xeon)."]}}